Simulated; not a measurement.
{"formula": "MgNi5Ga4", "space_group": "P4/mmm", "property": "optical response and colour of a metal", "method": {"name": "r²SCAN", "program": "dft", "known_error": "In our tests on 21 metals, its reflectance near 633 nm missed the measured one by 4 percentage points in the median, but by 19 to 28 in copper, TiN and AuAl₂, and in an earlier test by 38 in VN."}, "notes": ["The spectrum is that of independent particles, without local fields or spin–orbit coupling. The free electrons' damping isn't calculated, but taken as 0.1 eV. The transitions between bands are smeared by 0.1 eV, and their lifetimes, which would smooth peaks and dips, are left out.", "A reflectance is a flat surface's at normal incidence, and the colour is that of its mirror reflection in daylight. They and ε are means over polarisations. The film is free-standing and has that mean ε, and the sunlight is AM1.5G. The sphere is far smaller than the wavelength, and a value for a range is a mean over photon energy. The dip is the lowest clear local minimum from 390 to 750 nm, and its place is only rough.", "The lowest plasmon is taken as the first energy at which ε₁ rises through zero with an ε₂ under 2, or under 5 if that zero is sharp. The strongest peak of energy loss can lie far higher. Over 8 eV ε₁ often grazes zero, so the plasmon can be many eV wide, and another zero could have counted. Its energy hasn't been tested against measurement."], "structure": {"cell": {"a": 2.905, "c": 14.598}, "sites": [["Mg", "1a", 0, 0, 0], ["Ni", "1d", 0.5, 0.5, 0.5], ["Ni", "2h", 0.5, 0.5, 0.1187], ["Ni", "2h", 0.5, 0.5, 0.3077], ["Ga", "2g", 0, 0, 0.2071], ["Ga", "2g", 0, 0, 0.403]], "relaxed_in": "r²SCAN", "starting_structure": "a calculated one from the Alexandria database"}, "values": {"unscreened_plasma_energy_of_free_electrons_eV": 6.4, "least_unscreened_plasma_energy_over_polarisations_eV": 5.24, "polarisation_of_plasmon_and_onset": "across c", "lowest_plasmon_eV": 16.38, "interband_onset_eV": null, "reflectance_percent": {"450 nm": 41, "550 nm": 44, "633 nm": 42, "650 nm": 44}, "permittivity_at_633_nm": {"ε1": -0.41, "ε2": 9.4}, "dip_in_reflectance": {"wavelength_nm": 610, "reflectance_percent": 41}, "interband_ε2": {"0.5 eV": 49, "0.75 eV": 18, "1 eV": 8.5, "1.25 eV": 7.5, "1.5 eV": 7.6, "2 eV": 9.1, "3 eV": 7.2, "5 eV": 9.1}, "plasmonic_quality_−ε1/ε2_at_633_nm": 0.04, "colour_CIELAB": {"L*": 72, "a*": -6, "b*": 2, "C*": 6}, "sunlight_absorbed_by_an_opaque_piece_percent": 39, "daylight_through_a_10_nm_film_percent": 36, "width_of_hyperbolic_range_eV": 0.0, "absorption_of_a_small_sphere_in_water_um2_per_um3": {"400 to 700 nm": 24, "700 to 1350 nm": 8.5}, "mean_interband_ε2_from_800_to_2500_nm": 15}, "ground_state": {"method": "r²SCAN", "program": "dft", "energy_above_hull_meV_per_atom": 47, "magnetic_order": "none"}, "notes_on_the_results": {"notes": ["The free electrons' plasma energy is 6.40 eV (6.9 across c and 5.2 along c). The plasmon is given for light polarised across c, where the crystal conducts best. That polarisation's ε₁ first rises through zero at 1.98 eV, but with an ε₂ of 9.1 that is too damped to count as a plasmon. The lowest zero that is sharp, or has little loss, is the plasmon at 16.38 eV.", "Up to 8 eV, the mean ε₂ of the transitions between bands has local peaks of 13 at 2.4 eV, 15 at 4.4 eV and 12 at 5.9 eV. For light polarised across c, the ε₂ of the transitions between bands is already over 1 at 0.3 eV, the lowest energy that is looked at, so no onset is given. A clear window, in which it stays under 1 just above the plasmon, is looked for only where the plasmon lies under 5 eV.", "At 633 nm, depending on the polarisation, it reflects 41% across c and 43% along c, a contrast of 2 points.", "Between 0.5 and 5 eV, a small sphere of it in water absorbs with its most prominent peak at 2.96 eV, where its cross-section for each volume is 32 μm² per μm³ and ε is 0.16 + 7.8i for the polarisation that absorbs most. By 5 eV that cross-section has risen further, to 51. The sphere's plasmon needs ε₁ near −3.5 and a small ε₂.", "From 4.39 eV to 4.58 eV, ε₁ is negative for one polarisation and positive for another, and that is the widest of several such stretches. But to count as hyperbolic it has to be larger in size than ε₂ in both, and no such range is 0.05 eV wide. Within that stretch it comes nearest at 4.48 eV, where ε is 1.4 + 15i across c and −0.47 + 12i along c."]}, "run_times": {"this_property": ["r²SCAN single point with independent-particle optics (10 atoms, 484 k-points, 242-point k-mesh for the optics, 144 bands, k·p interpolation between the k-points): 2.1 min on 4 vCPUs (AMD EPYC)."]}}